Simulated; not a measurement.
{"step": "Al(CH3CH(CH2)CH3)Cl* → Al(CH3CH(CH2)CH3)* + Cl*", "abbreviations": {"CH3CH(CH2)CH3": "isobutyl, C4H9"}, "face": "IrAl(110)", "about": "Part of a network of reactions for the thermal atomic layer deposition of IrAl on itself. The slab was cut from the crystal at rev-vdW-DF2's lattice (a = 3.006 Å), and is 6.5 Å thick, with its lowest 50% of atoms held and Al and Ir outermost. In rev-vdW-DF2 it had the lowest surface energy, by only 1 to 3%, of 8 endings of 5 low-index faces that aren't polar, each in its smallest cell, at chemical potentials midway between those of the film's equilibria with its two neighbouring solids. In rev-vdW-DF2's tests of this slab with Cl, CO and an adatom, a finer k-mesh than the energies' moved an energy of adsorption by up to 0.04 eV (2.2%), a wider cell (where the site was the same) by 0.02 eV (1.0%), and more held layers by 0.08 eV (4.1%), where the percentages are of those energies' mean size.", "method": "Plane-wave PAW DFT in our DFT code. rev-vdW-DF2 made the structures and vibrations, from starts that learned potentials proposed, and r²SCAN+rVV10, optB88-vdW and RPBE are single points on those structures. optB88-vdW is close kin to rev-vdW-DF2, so their agreement shows little, and RPBE has no dispersion, so it binds large fragments too weakly. A star marks what is adsorbed. Each fragment is alone in its cell on a clean face, where a film that grows is crowded and rough. Energies are electronic, with no zero-point energy unless they say so. The slab is Al32Ir32, with its lowest 32 atoms held, in a cell of 1.02 nm² by 27.5 Å, with a dipole correction. Its k-mesh is 2×2 shifted for structures and 3×3 for energies, which are extrapolated from a Gaussian smearing of 0.2 eV. Each energy had a search for lower electronic states. rev-vdW-DF2's also tested for a magnet, and the other methods have spin only where it found one. Wavenumbers are with the slab held still, so by the reduced mass the stretch of a bond to one of its atoms is too low, by up to about half where that atom is much the lighter. Reactants and products are each at their lowest found, and apart, from runs that aren't among those timed here. Atoms count as bonded within 1.22 times the sum of their covalent radii plus 0.1 Å, and hollows of different stacking aren't told apart.", "search": "The learned potential PET-MAD began 18 scans and 40 guesses with the bonds half made, and refined the lowest, which it also tried at 24 other places. Another learned potential climbed from 32 copies of the lowest tops. DFT tried 4 of the lowest paths, and a lower one may exist. Moves between sites and conformers are taken to be faster than the step. One calculator jumped between all these structures, which is the likely cause of any warning on its trajectory's energy.", "known_errors": ["Against 15 barriers of small molecules on Ru, Rh, Ir and NiAl, derived from measurements (three are those of functionals that match molecular beams, one of them RPBE), the mean absolute error was 0.41 eV (46% of the mean size) in rev-vdW-DF2, 0.50 (55%) in r²SCAN+rVV10, 0.35 (39%) in optB88-vdW and 0.16 (18%) in RPBE. On average rev-vdW-DF2 put the 7 from the gas 0.56 eV (77%) too low, the 5 splittings on the surface 0.29 eV (31%) too low and the 3 recombinations 0.28 eV (22%) too high. In rev-vdW-DF2, 29 differences between them of over 0.2 eV (0.87 on average) were 58% off, and 86% had the right sign. So rev-vdW-DF2 missed our pass mark (0.2 eV and 25%, with differences under 50% off and 85% right in sign). RPBE met it. Trends between faces are barely tested. No measured case had a halogen, a precursor or a large ligand, or was on Mo or a silicide.", "In all 26 whole reactions that were checked against tabulated enthalpies (of metal halides, carbonyls and RuO₄), all four methods put the way from the gaseous precursor to the film too far uphill, by a mean 1.6 to 1.9 eV a molecule (47% to 57% of the mean size). Their spread doesn't show this error, and how it's shared among the steps is unknown.", "A random 162 steps were searched again on PET-MAD alone, about three times as hard and from another seed. In rev-vdW-DF2 its top was over 0.1 eV lower (about 14% of a typical barrier) in 24, and that much higher in 11. Only 10 of the lower ones were converged saddles that lead to the products, and those were at most 0.5 eV lower.", "As a test of the program alone, VASP made r²SCAN+rVV10 single points on the same structures for 1099 steps of smaller fragments without spin. Its barriers differed from our DFT code's by a mean 0.004 eV (0.6% of their mean size), and by at most 0.03."], "outcome": "The top is a saddle that was converged on DFT's forces, with a negative curvature along its mode. DFT relaxations from its two sides gave the structures before and after it. Those could stop at 0.05 eV/Å, so either may be a shelf and no true minimum.", "top_above_the_reactants_eV": {"rev-vdW-DF2": 0.23, "r²SCAN+rVV10": 0.17, "optB88-vdW": 0.27, "RPBE": 0.25, "range": "0.10 eV, 43% of their mean size (0.10 eV without RPBE)"}, "reaction_energy_eV": {"rev-vdW-DF2": 0.13, "r²SCAN+rVV10": 0.04, "optB88-vdW": 0.21, "RPBE": 0.1, "range": "0.17 eV, 142% of their mean size (0.17 eV without RPBE)", "signs": "agree"}, "rates": {"about": "By transition-state theory, at kT/h over the highest in free energy of the top and the two sides, with no tunnelling, diffusion or count of equivalent paths. Where two fragments meet, a constant is per site, and is to be multiplied by both coverages. The adsorbate's atoms vibrate harmonically on a rigid slab, with imaginary modes and those under 50 cm⁻¹ raised to that, which understates the entropy of what is loosely bound.", "°C": [200, 300, 400], "forward": {"rev-vdW-DF2_zero_point_change_to_the_top_eV": 0.0, "rev-vdW-DF2_prefactor_over_the_top_at_300_°C_per_s": "2.6e+12", "log10_rate_constant_per_s": {"rev-vdW-DF2": [9.9, 10.4, 10.7], "r²SCAN+rVV10": [10.6, 10.9, 11.2], "optB88-vdW": [9.6, 10.1, 10.4], "RPBE": [9.8, 10.2, 10.6], "range": [1.0, 0.8, 0.8], "range_without_RPBE": [1.0, 0.8, 0.8]}}, "backward": {"rev-vdW-DF2_zero_point_change_to_the_top_eV": -0.01, "rev-vdW-DF2_prefactor_over_the_top_at_300_°C_per_s": "1.8e+12", "log10_rate_constant_per_s": {"rev-vdW-DF2": [11.3, 11.5, 11.6], "r²SCAN+rVV10": [10.9, 11.2, 11.3], "optB88-vdW": [11.8, 11.9, 11.9], "RPBE": [10.7, 11.0, 11.2], "range": [1.1, 0.9, 0.7], "range_without_RPBE": [0.9, 0.7, 0.6]}}}, "in_rev-vdW-DF2": {"apart": {"Al(CH3CH(CH2)CH3)Cl*": "Al to 2 Al and 2 Ir; Cl to 1 Al", "Al(CH3CH(CH2)CH3)*": "Al to 2 Al and 2 Ir", "Cl*": "Cl to 2 Al and 1 Ir"}, "along_the_path": {"before": {"eV_against_the_top_on_the_structures_mesh": -0.16, "parting_Al1–Cl15_Å": 2.33, "bonded": "Al to 2 Al and 2 Ir; Cl to 1 Al"}, "top": {"eV_against_the_top_on_the_structures_mesh": 0.0, "parting_Al1–Cl15_Å": 2.68, "bonded": "Al to 2 Al and 2 Ir; Cl to 1 Al"}, "after": {"eV_against_the_top_on_the_structures_mesh": -0.11, "parting_Al1–Cl15_Å": 3.31, "bonded": "Al to 2 Al and 2 Ir; Cl to 1 Al and 1 Ir"}}, "at_the_top": {"bonds_to_the_slab_Å": {"Al1–Ir(s)": [2.5, 2.55], "Al1–Al(s)": [2.78, 3.06], "Cl15–Al(s)": [2.39]}, "own_bonds_Å": {"Al1–C2": 1.98, "C2–C5": 1.54, "C5–C7": 1.53, "C5–C11": 1.53, "Al1–Cl15": 2.68}, "bader_charge_e": 0.54, "bader_charges_e": {"Al1": 1.98, "C2": -0.68, "C5": 0.09, "C7": 0.02, "C11": 0.02, "Cl15": -0.75}, "work_function_eV": {"clean": 5.22, "with_it": 4.9}, "d_band_centre_of_the_bonded_atoms_when_clean_eV": -1.69, "largest_move_of_a_slab_atom_Å": 0.12, "wavenumbers_cm-1": "78i 40 56 59 79 95 97 156 178 221 225 234 274 343 366 488 599 641 790 900 940 949 999 1007 1154 1165 1180 1289 1315 1351 1365 1386 1424 1435 1439 1452 2873 2904 2908 2916 2946 2972 2978 2999 3002", "structure_Å": "Al1 0.00 0.00 1.86; C2 0.26 -0.14 3.82; H3 -0.67 -0.60 4.20; H4 0.25 0.91 4.18; C5 1.49 -0.88 4.36; H6 1.43 -0.84 5.47; C7 1.49 -2.35 3.96; H8 2.32 -2.90 4.43; H9 1.61 -2.46 2.86; H10 0.54 -2.85 4.23; C11 2.80 -0.20 3.95; H12 3.66 -0.69 4.42; H13 2.81 0.86 4.24; H14 2.94 -0.26 2.86; Cl15 -2.38 1.19 2.16; Al(s) -1.54 1.26 -0.08; Al(s) 1.98 -1.30 -0.07; Ir(s) -0.65 -1.28 -0.18; Ir(s) 1.07 1.18 -0.14"}}, "run_times": ["a search for a fragment's poses with the learned potential PET-MAD (79 atoms): 596 s on 16 vCPUs (AMD EPYC).", "a search for a step's saddles with the learned potential PET-MAD (79 atoms): 671 s on 16 vCPUs (Intel Xeon).", "rev-vdW-DF2 search for a saddle and its ends in our DFT code, with the learned potential PET-MAD choosing the steps, 2 runs (79 atoms): 346 to 446 s each on 16 vCPUs (AMD EPYC, Intel Xeon).", "rev-vdW-DF2 relaxation of a slab in our DFT code (64 atoms): 18 s on 16 vCPUs (AMD EPYC).", "rev-vdW-DF2 single point on a slab in our DFT code, with a search for lower electronic states, 3 runs (64 to 79 atoms): 29 to 606 s each on 16 vCPUs (AMD EPYC, Intel Xeon).", "r²SCAN+rVV10 single point on a slab in our DFT code, with a search for lower electronic states, 2 runs (64 to 79 atoms): 106 to 111 s each on 16 vCPUs (AMD EPYC).", "optB88-vdW single point on a slab in our DFT code, with a search for lower electronic states, 2 runs (64 to 79 atoms): 46 to 48 s each on 16 vCPUs (AMD EPYC).", "RPBE single point on a slab in our DFT code, with a search for lower electronic states, 2 runs (64 to 79 atoms): 41 to 72 s each on 16 vCPUs (AMD EPYC, Intel Xeon).", "searches for saddles and their ends with a learned potential, and not DFT (79 atoms): 7 s on one shared H100.", "rev-vdW-DF2 force constants of an adsorbate by finite differences in our DFT code, 3 runs (79 atoms): 391 to 862 s each on 16 vCPUs (AMD EPYC, Intel Xeon)."]}